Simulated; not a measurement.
{"formula": "GeVO4", "space_group": "Cmmm", "property": "electric field gradients and quadrupole couplings", "method": {"name": "r²SCAN+U (U = 1 eV on V)", "program": "dft", "known_error": "In our tests on 74 crystals, none a known magnet or with a U, 83 quadrupole couplings lay typically 10% from the measured ones, but small ones can be far off, and in four salts with nearly degenerate d orbitals Fe's Mössbauer splittings were mostly 1.6 to 3 times too large."}, "notes": ["The gradients are for atoms at rest. Vzz is the tensor's principal value of largest size. A coupling is the size of eQVzz/h, for the isotope's tabulated quadrupole moment Q (Stone, IAEA, INDC(NDS)-0833, 2021). A site's number counts its element's sites in the structure's order.", "The gradients are those of the magnetic state, whose order, uneven filling of the orbitals or slight distortion can give a site a gradient or an asymmetry that the structure's symmetry forbids. Where it makes a site's atoms differ, the largest is given. An NQR line leaves out the hyperfine field of that order, which would split it.", "The remaining notes are on the crystal's structure and ground state.", "r²SCAN+U can choose the wrong magnetic order, or give one to a crystal that really has none.", "A U can give moments to a compound with one d electron that really has none, as it does the metal SrVO₃, and VO₂, whose ions really pair."], "caution": "The crystal's structure or ground state is in some doubt; see the notes after the results.", "values": {"sites": {"Ge": {"Vzz_1e21_V_per_m2": 3.7, "asymmetry": 0.78, "isotope": "73Ge", "quadrupole_coupling_size_MHz": 17.5, "highest_NQR_line_MHz": 2.77}, "V": {"Vzz_1e21_V_per_m2": 9.39, "asymmetry": 0.04, "Vzz_axis": "along b (towards a neighbouring O)", "isotope": "51V", "quadrupole_coupling_size_MHz": 11.8, "highest_NQR_line_MHz": 2.53}, "O1": {"Vzz_1e21_V_per_m2": 6.26, "asymmetry": 0.46, "isotope": "17O", "quadrupole_coupling_size_MHz": 3.87, "highest_NQR_line_MHz": 1.12}, "O2": {"Vzz_1e21_V_per_m2": -9.67, "asymmetry": 0.31, "isotope": "17O", "quadrupole_coupling_size_MHz": 5.99, "highest_NQR_line_MHz": 1.76}}}, "structure": {"cell": {"a": 6.27, "b": 6.276, "c": 2.913}, "sites": [["Ge", "2a", 0, 0, 0], ["V", "2c", 0.5, 0, 0.5], ["O", "4g", 0.2986, 0, 0], ["O", "4j", 0, 0.1958, 0.5]], "relaxed_in": "r²SCAN+U (U = 1 eV on V)", "starting_structure": "a calculated one from the Open Quantum Materials Database"}, "ground_state": {"method": "r²SCAN+U", "program": "dft", "energy_above_hull_meV_per_atom": 4, "magnetic_order": "antiferromagnetic"}, "notes_on_the_results": {"notes": ["By Löwdin's projections, V's d orbitals hold 3.11 electrons, and dxy + dx²−y² − (dxz + dyz)/2 − dz² is +0.61, with z along the axis of Vzz. These counts move charge from anions to cations, so they compare only between sites with like neighbours, and to about 0.03 electron. A positive imbalance makes Vzz more positive, but uneven p orbitals, which aren't counted, often outweigh it.", "The remaining notes are on the crystal's structure and ground state.", "The electrons with a U may settle in several states, and this is the lowest that a search found in this cell."]}, "run_times": {"this_property": ["r²SCAN+U single point with electric field gradients (12 atoms, 576 k-points, spin-polarised): 14 s on 16 vCPUs (AMD EPYC).", "r²SCAN+U single point (12 atoms, 576 k-points, spin-polarised): 8 s on 16 vCPUs (AMD EPYC).", "Together these used 5.9 vCPU-minutes."]}}